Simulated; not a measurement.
{"formula": "BaLaCrTiO6", "space_group": "F-43m", "property": "effective masses", "method": {"name": "r²SCAN+U without spin–orbit coupling or phonons, as the bare bands' conductivity masses, averaged over each edge's carriers at 300 K", "program": "The DFT code and BoltzTraP2 26.3.1"}, "notes": ["The distance to the next band is the least at one k-point, among the states within 0.1 eV of the edge.", "The masses are averaged over magnetic domains.", "The moments are held in their order, which a real crystal may have lost at 300 K. Another order, even of nearly the same energy, can halve or double a heavy mass.", "These masses can depend strongly on the U, and with the same U two codes differed by a quarter in one of our tests. Real carriers in such a crystal may hop as small polarons, which are left out.", "The remaining notes are on the crystal's structure and ground state.", "In our tests on oxides, the gap in r²SCAN with a U missed measured ones by 0.5 eV on average, and was about as often too wide as too narrow.", "r²SCAN+U can choose the wrong magnetic order, or give one to a crystal that really has none."], "caution": "Some of these results are doubtful; see the notes after them.", "values": {"electron_mass_mₑ": 0.96, "electron_density_of_states_mass_mₑ": 2.1, "effective_density_of_conduction_states_at_300_K_per_cm3": 7.7e+19, "distance_to_the_next_conduction_band_of_its_spin_eV": 0.34, "hole_mass_mₑ": 3.1, "hole_density_of_states_mass_mₑ": 4.1, "effective_density_of_valence_states_at_300_K_per_cm3": 2.1e+20, "distance_to_the_next_valence_band_of_its_spin_eV": 0.27}, "structure": {"cell": {"a": 7.877}, "sites": [["Ba", "4a", 0, 0, 0], ["La", "4b", 0.5, 0.5, 0.5], ["Cr", "4c", 0.25, 0.25, 0.25], ["Ti", "4d", 0.75, 0.75, 0.75], ["O", "24g", 0.5016, 0.25, 0.25]], "relaxed_in": "r²SCAN+U (U = 1 eV on Cr and 1.4 eV on Ti)", "starting_structure": "a calculated one from the Materials Project"}, "ground_state": {"method": "r²SCAN+U", "program": "dft", "energy_above_hull_meV_per_atom": 37, "magnetic_order": "antiferromagnetic"}, "notes_on_the_results": {"notes": ["The magnetic cell is twice as large as the crystal's primitive cell. That folds the bands, so the next band can be the same one, brought from another wavevector."], "on_the_method": {"known_error": "We have no test on magnets or on bands as narrow as its holes', whose masses depend strongly on the functional and the U, and whose real carriers often hop as small polarons."}}, "run_times": {"this_property": ["r²SCAN+U single point with band energies, 5 runs (20 atoms, 216 k-points, spin-polarised): from 29 s (bands at 32 k-points) to 96 s (bands at 320 k-points) on 16 vCPUs (AMD EPYC), summing to 5.7 min.", "BoltzTraP2, band interpolation and Boltzmann transport (20 atoms, 12 bands, 307 irreducible k-points): 5 s on 4 vCPUs (AMD EPYC).", "Together these used 92 vCPU-minutes."]}}